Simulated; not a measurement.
{"formula": "C20H30Cl2MnN8O4", "space_group": "P-1", "property": "magnetic ordering temperature, exchange couplings and magnons", "method": {"name": "r²SCAN+rVV10 fit to collinear orders' energies, with a classical Monte Carlo", "program": "The DFT code and UppASD 6.0.2", "known_error": "On insulators in our tests, it came within a quarter of the measured ordering temperature for 8 of 17, and was mostly too high."}, "notes": ["These values belong to the calculated collinear order, which may well not be the real one, and another order would have others.", "The couplings are from the energies of collinear orders, with the relaxed crystal held. 12 runs were made, in cells of up to 130 atoms. The k-meshes have 16 to 27 points.", "The Curie–Weiss temperature is much rougher than an ordering temperature, and can have the wrong sign where couplings compete.", "With the same couplings, quantum spins S would have mean-field and Curie–Weiss temperatures (S + 1)/S times as large as these classical ones.", "For Cr, Mn, Fe and Ni, r²SCAN's couplings are about 1.2 to 2.2 times too strong (judging by Alaei et al., arXiv:2504.15764). Classical spins order too low, which partly hides that in the temperature.", "The remaining notes are on the crystal's structure and ground state.", "Without a U, the gap in r²SCAN+rVV10 of a compound with moments on an open d shell can be several times too narrow.", "r²SCAN+rVV10 can choose the wrong magnetic order, or give one to a crystal that really has none."], "caution": "Some of these results are doubtful; see the notes after them.", "structure": {"cell": {"a": 7.409, "b": 8.881, "c": 9.701, "alpha": 75.44, "beta": 86.16, "gamma": 86.64}, "sites": [["Mn", "1a", 0, 0, 0], ["C", "2i", 0.0151, 0.672, 0.7302], ["C", "2i", 0.0653, 0.4849, 0.1985], ["C", "2i", 0.1212, 0.2186, 0.3595], ["C", "2i", 0.2042, 0.6581, 0.6533], ["C", "2i", 0.237, 0.5153, 0.5956], ["C", "2i", 0.2411, 0.7204, 0.8718], ["C", "2i", 0.2541, 0.8046, 0.5384], ["C", "2i", 0.3331, 0.7676, 0.9778], ["C", "2i", 0.3737, 0.889, 0.1388], ["C", "2i", 0.4911, 0.2681, 0.9818], ["O", "2i", 0.0603, 0.2031, 0.0771], ["O", "2i", 0.492, 0.6117, 0.7678], ["N", "2i", 0.0644, 0.7402, 0.8487], ["N", "2i", 0.2508, 0.8667, 0.0548], ["N", "2i", 0.3253, 0.651, 0.7733], ["N", "2i", 0.47, 0.1909, 0.8799], ["H", "2i", 0.031, 0.4349, 0.867], ["H", "2i", 0.0757, 0.0998, 0.3899], ["H", "2i", 0.1089, 0.5406, 0.278], ["H", "2i", 0.1398, 0.2559, 0.4564], ["H", "2i", 0.1517, 0.5267, 0.5058], ["H", "2i", 0.1847, 0.4654, 0.1323], ["H", "2i", 0.1701, 0.8178, 0.4475], ["H", "2i", 0.2071, 0.4072, 0.6738], ["H", "2i", 0.2515, 0.2216, 0.2999], ["H", "2i", 0.2358, 0.9087, 0.5792], ["H", "2i", 0.3776, 0.5091, 0.5562], ["H", "2i", 0.3548, 0.9634, 0.2115], ["H", "2i", 0.3514, 0.1822, 0.8321], ["H", "2i", 0.396, 0.7913, 0.5033], ["H", "2i", 0.3842, 0.3385, 0.0177], ["Cl", "2i", 0.1296, 0.113, 0.7499]], "relaxed_in": "r²SCAN+rVV10", "starting_structure": "a measured one from the Crystallography Open Database"}, "values": {"neel_temperature_K": null}, "ground_state": {"method": "r²SCAN+rVV10", "program": "dft", "energy_above_hull_meV_per_atom": 276, "magnetic_order": "antiferromagnetic"}, "notes_on_the_results": {"notes": ["The fit is too poor for any of the figures below to be given as a value. Such a misfit comes from couplings of more than two spins, from orbitals that are filled differently in different orders, or from longer couplings than could be fitted.", "They are fitted to E = −Σ J e·e over pairs of unit vectors, so a positive J favours parallel spins. There are 3 couplings, out to 9.7 Å, which take in those of longer bonds. Of the couplings, 2 are too small to tell from none, and taken as none. The fit misses the energies by 0.66 meV per spin, where those energies span 2.0 meV per spin. The spins are Mn 3.0 μB, as their shares of the net moment when all are parallel.", "The chief couplings in meV, each with the first atom's number of such neighbours and how their spins lie: Mn–Mn +0.57 (2 at 9.70 Å, opposed).", "All of one atom's couplings add up to: Mn −1.13 meV. In such a sum each counts as positive where it favours this order. In the model, parallel spins lie 1.1 meV per spin below this order, with the structure held.", "Cooled in UppASD, the model ends in a spiral or canted state, 1.1 meV per spin below this order. In that state the Mn–Mn pairs at 9.70 Å that are opposed in this order have a mean cosine of +1.00. The gain is under twice what the fit misses its own energies by, so it doesn't show which state is really lower.", "In a classical Monte Carlo (UppASD) the cooled state orders at 0.11 K, against 4.4 K in mean field. That state isn't the collinear order that was calculated. Its couplings of over a twentieth of the strongest join the spins only into chains. The Monte Carlo's figure then rests on what little holds the order together, and on the shape of the sample that was simulated, so it isn't given as a value. Whether and where the real crystal orders would also depend on quantum fluctuations and on the anisotropy, which is left out. The Curie–Weiss temperature is +4.4 K for these classical spins.", "The remaining notes are on the crystal's structure and ground state.", "The spins lie 7.4 Å or more apart and hardly couple, so they would be paramagnetic at all but the lowest temperatures."]}, "run_times": {"this_property": ["r²SCAN+rVV10 single point, 12 runs (130 atoms, spin-polarised): from 39 s (18 k-points) to 1.8 min (3×3×3 k-mesh) on 16 vCPUs (Intel Xeon), summing to 12 min.", "UppASD, classical Heisenberg Monte Carlo temperature scan with the model's ground state (2 spins and 2 couplings per cell, supercells of some thousands of spins): 23 s on 16 vCPUs (Intel Xeon).", "Together these used 3.3 vCPU-hours."]}}